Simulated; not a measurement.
{"formula": "Sr2HfS4", "space_group": "Pbam", "property": "spin–orbit splittings at the band edges", "method": {"name": "r²SCAN with spin–orbit coupling", "program": "dft", "known_error": "In our tests on 11 semiconductors with no atom heavier than tellurium, r²SCAN's split-off energies were typically 5% under the measured ones (in Carrier and Wei, arXiv:cond-mat/0403409), while its gaps are usually too narrow, and its spin splittings have had only one test against measurement (Sakano et al., arXiv:1205.3005)."}, "notes": ["The bands, and so the gap, were made self-consistent with spin–orbit coupling, with no atom moved.", "The crystal has an inversion, which with time reversal keeps every level twofold, so no band's spins are split.", "The remaining notes are on the crystal's structure and ground state.", "The gap in r²SCAN+rVV10 is typically 20 to 30% too narrow, by our tests."], "structure": {"cell": {"a": 7.314, "b": 11.854, "c": 3.977}, "sites": [["Sr", "4g", 0.089, 0.3194, 0], ["Hf", "2b", 0, 0, 0.5], ["S", "4g", 0.2208, 0.0505, 0], ["S", "4h", 0.1231, 0.8033, 0.5]], "relaxed_in": "r²SCAN+rVV10", "starting_structure": "a calculated one from the Alexandria database"}, "values": {"r²SCAN_gap_without_the_coupling_eV": 1.83, "r²SCAN_gap_with_the_coupling_eV": 1.82, "valence_top_at": "Γ", "conduction_bottom_at": "Γ", "valence_spin_splitting_meV": 0, "valence_spin_splitting_coefficient_α_eV_Å": 0, "conduction_spin_splitting_meV": 0, "conduction_spin_splitting_coefficient_α_eV_Å": 0}, "ground_state": {"method": "r²SCAN+rVV10", "program": "dft", "energy_above_hull_meV_per_atom": 30, "magnetic_order": "none"}, "notes_on_the_results": {"notes": ["Without the coupling, neither edge is a threefold level that lies clear of the other bands, so no split-off energy is given."]}, "run_times": {"this_property": ["r²SCAN single point, 2 runs (14 atoms): 11 s (24 k-points) and 21 s (112 k-points) on 4 vCPUs (AMD EPYC).", "r²SCAN single point with band energies (14 atoms, 24 k-points, bands at 70 k-points): 16 s on 16 vCPUs (AMD EPYC).", "r²SCAN single point with band energies (14 atoms, 24 k-points, bands at 9 k-points): 16 s on 4 vCPUs (AMD EPYC).", "r²SCAN+SOC single point with band energies (14 atoms, 24 k-points, with a search for the band edges over many further k-points): 23 s on 16 vCPUs (AMD EPYC).", "Together these used 14 vCPU-minutes."]}}